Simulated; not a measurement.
{"formula": "Na3SiSe4", "space_group": "P2_1/c", "property": "point defect", "of": {"defect": "interstitial H"}, "method": {"name": "DD-RSH-CAM supercell at one k-point, with the atoms held where r²SCAN+rVV10 left them after a search in PBEsol, and corrected for its size", "program": "VASP 6.6.1, with our DFT code for the band gap and the permittivities, and pydefect 0.10.1 for the correction"}, "notes": ["Charges from +1 to −1 were calculated, in a supercell of 128 atoms whose images lie 14.4 Å apart. There, at one mean-value k-point, away from Γ, VASP relaxed twelve defect structures with PBEsol, and then, with r²SCAN+rVV10, the best at each charge that the defect held. A relaxation stops, often at its first step in the second functional, once it is predicted to gain under 4 meV more in the first or 8 meV in the second, and that gain is counted. One that runs out of steps may have up to 50 meV left. The size correction (after Kumagai and Oba) uses a static permittivity of 8.1 to 8.5 by axis.", "VASP then ran DD-RSH-CAM on four of the defect's structures and on the perfect cell, with the atoms held. Those are the states that were stable in r²SCAN or might become so, and the hybrid hasn't tested any other charge. The valence-band top is the perfect cell's highest level, moved by r²SCAN's step from its k-point to the true top, and the gap of 3.7 eV is DD-RSH-CAM's by our DFT code. DD-RSH-CAM's share of exact exchange falls from 100% at short range to 23% at long range, which is the inverse of the crystal's electronic permittivity, and is half way between at 0.4 Å.", "Only its likeliest places were calculated, so a lower one may have been missed. Only the nearest neighbours are listed, so longer bonds may be left out.", "The remaining notes are on the crystal's structure and ground state.", "The gap in r²SCAN+rVV10 is typically 20 to 30% too narrow, by our tests."], "caution": "Some of these results are doubtful; see the notes after them.", "values": {"host_band_gap_eV": 3.67, "stable_charges": [1, -1], "transition_levels": [{"charges": "+1/-1", "above_valence_band_eV": 1.66, "below_conduction_band_eV": 2.01}]}, "structure": {"cell": {"a": 7.256, "b": 16.859, "c": 13.624, "beta": 98.96}, "sites": [["Na", "4e", 0.0137, 0.202, 0.2848], ["Na", "4e", 0.0537, 0.5505, 0.7185], ["Na", "4e", 0.2468, 0.0659, 0.5004], ["Na", "4e", 0.2972, 0.6703, 0.9913], ["Na", "4e", 0.4278, 0.6118, 0.4788], ["Na", "4e", 0.4272, 0.1727, 0.7675], ["Si", "4e", 0.1128, 0.2243, 0.0277], ["Si", "4e", 0.3923, 0.5265, 0.231], ["Se", "4e", 0.058, 0.1812, 0.6365], ["Se", "4e", 0.1403, 0.6808, 0.5753], ["Se", "4e", 0.139, 0.5662, 0.1266], ["Se", "4e", 0.1975, 0.1077, 0.1177], ["Se", "4e", 0.3233, 0.0323, 0.8674], ["Se", "4e", 0.3362, 0.2341, 0.4431], ["Se", "4e", 0.4072, 0.5431, 0.8469], ["Se", "4e", 0.4791, 0.1512, 0.2202]], "relaxed_in": "r²SCAN+rVV10", "starting_structure": "a calculated one from the Materials Project"}, "ground_state": {"method": "r²SCAN+rVV10", "program": "our DFT code", "energy_above_hull_meV_per_atom": 1, "magnetic_order": "none"}, "notes_on_the_results": {"notes": ["As the Fermi level rises through the gap, the defect's charge goes from +1 to −1. (+1/−1) lies 1.66 eV above the valence-band top and 2.01 eV below the conduction-band bottom. It takes more than one electron at once (negative U), and there the charge 0 lies 0.35 eV higher.", "Counting from the valence-band top, the study from r²SCAN+rVV10's energies, in HSE06's gap of 2.7 eV, has (+1/0) unsettled at 0.85 eV; (0/−1) at 1.12 eV. That puts (0/−1) 1.61 eV below HSE06's conduction-band bottom. That study's energy at a charge of 0 isn't plain r²SCAN's, whose self-interaction tends to spread a carrier. The trapped hole's energy is taken from its orbital, as calculated in the same structure without that carrier.", "At a charge of +1, it has 1 Se at 1.52 Å. At a charge of −1, it has 1 Se at 1.49 Å.", "At a charge of 0, DD-RSH-CAM leaves a force of 0.7 eV/Å, net of any in the perfect cell, on an atom of a localised state that misses being stable by 0.35 eV, so that state might gain up to some tenths of an eV by relaxing. With self-interaction taken out, the study in r²SCAN traps a hole 1.12 eV from the valence-band top, at a charge of 0. Methods can differ by half an eV or more on such a carrier, even on one structure."], "on_the_method": {"known_error": "This sort of defect wasn't checked systematically, but donors' levels deeper than 0.1 eV were 0.4 eV from measured ones on average, and anion vacancies' 0.2 eV."}}, "run_times": {"this_property": ["Our DFT code, r²SCAN DFPT permittivity and Born charges with their ground state (64 atoms, 12 k-points, further k-points of its own for the field's response): 2.4 min on 16 vCPUs (Intel Xeon).", "Our DFT code, RPA@r²SCAN dielectric matrix at one q-point with its ground state (64 atoms, 2 k-points, 6,868 empty bands, 100 eV screening cutoff): 35 min on 32 vCPUs (Intel Xeon).", "Our DFT code, DD-RSH-CAM single point (64 atoms, 3 k-points): 8.1 min on 32 vCPUs (Intel Xeon).", "Our DFT code, DD-RSH-CAM's screened stand-in single point with band energies (64 atoms, 3 k-points, bands at 2 k-points): 11 min on 32 vCPUs (Intel Xeon).", "Our DFT code, r²SCAN single point, 2 runs (64 atoms): 12 s (8 k-points) and 80 s (36 k-points) on 16 vCPUs.", "Our DFT code, r²SCAN single point with band energies, 3 runs (64 atoms): from 56 s (16 k-points, bands at 4 k-points) to 1.8 min (8 k-points, bands at 34 k-points) on 16 vCPUs (Intel Xeon), summing to 4.2 min.", "Our DFT code, HSE06 single point with band energies (64 atoms, 3 k-points, bands at 2 k-points): 11 min on 32 vCPUs (Intel Xeon).", "Our DFT code, r²SCAN DFPT Γ-point phonons, permittivity and Born charges with their ground state (64 atoms, 12 k-points, further k-points of its own for the field's response): 11 min on 16 vCPUs (AMD EPYC).", "pydefect, finite-size charge corrections, 26 runs: 2 to 9 s each on 4 vCPUs, summing to 82 s.", "Its runs, timed or not, include those on the perfect crystal, and the semilocal search for the defect's structures."]}}